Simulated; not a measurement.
{"material": "amorphous Si₇₄B₁₇Ge₉ oxide", "family": "silicate glasses and oxynitrides", "design": {"base": "Si", "second": "B", "second_percent": 17, "third": "Ge", "third_percent": 9, "fourth": null, "fourth_percent": 0, "nitrogen": 0}, "nominal_atomic_percent": {"B": 5.83, "Ge": 3.09, "O": 65.69, "Si": 25.39}, "method": "One cell of this glass, which learned potentials quenched from the melt and DFT then relaxed. One cell's values scatter about the glass's. Springs kept the hot anions from pairing. So fast a quench leaves more disorder than a real glass has, and the composition may really crystallise or unmix. VASP then calculated the cells in r²SCAN+rVV10 at one k-point, without spin. A cell counts as relaxed if no force is over 0.15 eV/Å. A learned potential proposes how the ions follow a strain or a field, and directions in which it slides are pinned. That can leave one cell's modulus a fifth too high. The moduli are Voigt's averages, an upper bound. Neighbours are counted within 1.32 times the cation's usual distance to its three nearest anions, and their means are over the cations. The mean bond length averages each kind of bond's median. The formation energy is from the elements' crystals and molecules, whose runs had their own cutoff and k-meshes, with no correction. The electrons' responses are plain r²SCAN's. The spectrum is of independent electrons on a finer mesh, with the empty bands raised by HSE06's shift. Tauc's line is fitted where α is 30,000 to 200,000 per cm, and no gap is given where it ends well below the cells' lowest transitions. The index is at 633 nm, from ε∞ in a finite field, with that spectrum's dispersion.", "check_against_measurements": {"summary": "Against measurements on dense films and bulk glasses of oxides and oxynitrides, this method's mean error, and its root-mean-square error in a change, were: density 1% low and 5% (45 cases); Young's modulus 18% low and 21% (29 cases); index 1% high and 3% (34 cases); dielectric constant κ 3% low and 37% (76 cases); Tauc gap 13% low and 23% (31 cases, and 1 with no value). Over amorphous materials of all sorts, they were 1% high and 2% for 50 bond lengths, and 1% high and 13% for 53 coordination numbers. No formation energy or thermal conductivity was compared.", "properties": {"density": {"bar": "met", "least_change_taken_as_resolved": "12%"}, "Young's modulus": {"bar": "missed, with an error in a change of 21% (23% among films), against a bar of 11% and 64% for predicting no change", "least_change_taken_as_resolved": "26%"}, "refractive index": {"bar": "missed, with an error in a change of 4.1% among films, against a bar of 3.5% and 19% for predicting no change", "least_change_taken_as_resolved": "7%"}, "dielectric constant κ": {"bar": "missed, with an error in a change of 37% (45% among films), against a bar of 15% and 90% for predicting no change", "least_change_taken_as_resolved": "57%"}, "Tauc gap": {"bar": "missed, with an error in a change of 23%, against a bar of 9% and 39% for predicting no change", "least_change_taken_as_resolved": "26%"}, "mean bond length": {"bar": "missed, with an error in a change of 2.7% among films, against a bar of 2% and 22% for predicting no change", "least_change_taken_as_resolved": "4%"}, "mean coordination number": {"bar": "missed, with an error in a change of 13% (15% among films), against a bar of 10% and 69% for predicting no change", "least_change_taken_as_resolved": "17%"}}}, "atoms_in_the_cell": {"B": 6, "Ge": 3, "O": 67, "Si": 26}, "density_g_per_cm3": 2.134, "youngs_modulus_gpa": 51.319, "mean_coordination": 3.8, "mean_bond_length_angstrom": 1.599, "formation_energy_ev_per_atom": -2.79, "bulk_modulus_gpa": 29.31, "shear_modulus_gpa": 21.238, "failures": [], "structure_from_the_learned_potential": {"cubic_cell_side_angstrom": 11.75, "positions_angstrom": {"B": [[6.428, 2.936, 3.644], [0.814, 4.711, 3.238], [0.569, 7.657, 6.607], [6.504, 10.693, 8.52], [2.386, 9.414, 9.585], [10.759, 11.088, 9.099]], "Ge": [[0.103, 10.25, 6.783], [0.917, 9.25, 4.268], [8.806, 2.24, 0.164]], "O": [[8.503, 0.15, 3.872], [4.122, 5.381, 8.335], [11.02, 11.376, 7.78], [7.903, 3.718, 0.345], [9.015, 1.414, 1.657], [6.566, 11.248, 7.286], [1.513, 4.109, 11.356], [1.475, 10.214, 9.71], [5.62, 2.523, 2.611], [11.52, 4.404, 4.051], [0.009, 7.111, 0.627], [3.336, 8.527, 9.456], [1.849, 10.489, 6.874], [11.471, 10.298, 5.059], [2.384, 10.23, 4.284], [3.355, 3.404, 5.313], [4.649, 5.701, 5.808], [6.634, 5.67, 7.564], [6.838, 9.98, 4.936], [7.011, 6.191, 0.091], [4.932, 7.724, 7.469], [3.446, 3.008, 1.059], [5.735, 7.501, 9.928], [5.975, 0.432, 4.826], [10.455, 5.029, 7.882], [6.201, 10.909, 11.639], [1.14, 4.493, 8.799], [9.663, 8.011, 11.086], [10.38, 2.481, 8.573], [0.791, 6.485, 7.263], [11.395, 9.686, 0.337], [3.115, 1.759, 3.282], [0.991, 2.261, 4.901], [0.904, 2.106, 9.851], [1.114, 7.866, 5.358], [11.576, 8.595, 7.275], [4.099, 5.116, 3.411], [1.55, 5.836, 3.5], [10.459, 3.119, 6.071], [1.166, 3.847, 2.219], [8.267, 3.601, 7.525], [5.929, 3.708, 4.657], [2.165, 8.651, 0.653], [5.418, 9.933, 8.868], [10.73, 0.333, 10.024], [2.97, 0.774, 5.659], [4.351, 10.369, 6.071], [4.37, 9.806, 1.486], [4.644, 7.441, 0.485], [7.851, 1.144, 10.964], [7.519, 10.906, 9.382], [5.929, 3.574, 8.964], [10.363, 2.598, 11.202], [8.846, 10.468, 11.619], [6.498, 11.021, 2.431], [3.336, 3.257, 9.651], [11.459, 6.461, 9.827], [10.406, 9.86, 9.533], [9.681, 5.555, 11.673], [7.766, 2.67, 3.657], [4.483, 0.624, 1.296], [0.455, 8.777, 2.681], [8.018, 4.981, 9.734], [3.384, 7.656, 2.753], [4.832, 5.157, 10.822], [10.369, 2.003, 3.772], [2.834, 5.591, 1.247]], "Si": [[7.62, 11.292, 10.953], [7.031, 11.262, 3.914], [8.914, 1.596, 3.248], [4.891, 8.43, 8.922], [10.668, 6.749, 11.215], [11.049, 1.901, 9.905], [2.593, 2.066, 4.78], [5.103, 6.123, 7.277], [3.637, 8.398, 1.313], [11.279, 2.937, 4.706], [8.151, 5.135, 11.341], [5.544, 6.561, 11.242], [0.586, 8.578, 1.075], [2.253, 4.101, 1.019], [2.87, 10.912, 5.694], [5.847, 10.915, 5.887], [5.378, 11.035, 1.273], [4.176, 1.993, 2.086], [9.892, 3.562, 7.499], [4.552, 4.3, 9.465], [10.092, 9.568, 11.101], [2.987, 6.093, 2.78], [7.228, 4.432, 8.434], [1.745, 3.481, 9.89], [4.501, 4.447, 4.822], [0.076, 5.662, 8.463]]}}, "structure_relaxed_by_dft": {"cubic_cell_side_angstrom": 11.749, "positions_angstrom": {"B": [[6.423, 2.946, 3.635], [0.805, 4.729, 3.249], [0.583, 7.647, 6.609], [6.537, 10.681, 8.507], [2.363, 9.432, 9.575], [10.763, 11.087, 9.106]], "Ge": [[0.114, 10.242, 6.793], [0.929, 9.247, 4.272], [8.807, 2.246, 0.164]], "O": [[8.499, 0.154, 3.862], [4.115, 5.378, 8.356], [11.039, 11.382, 7.787], [7.89, 3.716, 0.337], [9.019, 1.42, 1.654], [6.597, 11.226, 7.266], [1.507, 4.116, 11.353], [1.437, 10.213, 9.711], [5.617, 2.534, 2.598], [11.52, 4.411, 4.074], [0.011, 7.103, 0.629], [3.331, 8.567, 9.445], [1.864, 10.471, 6.884], [11.478, 10.298, 5.063], [2.399, 10.226, 4.291], [3.346, 3.398, 5.312], [4.625, 5.692, 5.819], [6.618, 5.666, 7.566], [6.836, 9.981, 4.904], [7.012, 6.196, 0.093], [4.914, 7.721, 7.467], [3.435, 3.028, 1.062], [5.707, 7.482, 9.924], [5.971, 0.438, 4.815], [10.454, 5.024, 7.888], [6.201, 10.914, 11.62], [1.139, 4.475, 8.797], [9.664, 7.998, 11.079], [10.366, 2.485, 8.594], [0.798, 6.47, 7.262], [11.393, 9.674, 0.336], [3.126, 1.753, 3.28], [0.992, 2.252, 4.88], [0.906, 2.095, 9.86], [1.13, 7.863, 5.36], [11.595, 8.587, 7.288], [4.086, 5.121, 3.414], [1.544, 5.855, 3.507], [10.478, 3.101, 6.09], [1.149, 3.871, 2.22], [8.265, 3.602, 7.521], [5.916, 3.708, 4.653], [2.166, 8.648, 0.65], [5.459, 9.913, 8.863], [10.723, 0.333, 10.033], [2.967, 0.769, 5.664], [4.364, 10.372, 6.082], [4.369, 9.815, 1.467], [4.644, 7.438, 0.496], [7.854, 1.147, 10.965], [7.545, 10.915, 9.373], [5.926, 3.574, 8.966], [10.37, 2.604, 11.215], [8.847, 10.464, 11.619], [6.491, 11.049, 2.41], [3.337, 3.244, 9.661], [11.475, 6.454, 9.829], [10.406, 9.856, 9.536], [9.684, 5.542, 11.665], [7.761, 2.673, 3.647], [4.48, 0.639, 1.272], [0.465, 8.767, 2.685], [8.014, 4.984, 9.732], [3.386, 7.672, 2.759], [4.831, 5.143, 10.843], [10.362, 2.017, 3.773], [2.818, 5.612, 1.251]], "Si": [[7.628, 11.293, 10.944], [7.026, 11.269, 3.893], [8.911, 1.602, 3.246], [4.884, 8.432, 8.918], [10.674, 6.738, 11.213], [11.049, 1.9, 9.916], [2.593, 2.057, 4.775], [5.084, 6.118, 7.285], [3.638, 8.403, 1.314], [11.281, 2.937, 4.713], [8.149, 5.136, 11.34], [5.539, 6.555, 11.251], [0.587, 8.57, 1.076], [2.239, 4.118, 1.021], [2.882, 10.907, 5.703], [5.859, 10.912, 5.873], [5.372, 11.048, 1.249], [4.174, 2.003, 2.074], [9.891, 3.557, 7.505], [4.551, 4.292, 9.482], [10.09, 9.556, 11.103], [2.98, 6.108, 2.786], [7.225, 4.431, 8.433], [1.745, 3.471, 9.894], [4.488, 4.446, 4.823], [0.082, 5.651, 8.463]]}}, "run_times": ["melt and quench on the learned potential PET-MAD-S 1.6 (with VASP's single points, to correct its pressure), 6 runs (99 to 102 atoms): 6,474 to 9,592 s each on 4 vCPUs (AMD EPYC).", "r²SCAN+rVV10 relaxation in VASP, 6 runs (99 to 102 atoms): 583 to 1,943 s each on 16 vCPUs (AMD EPYC).", "r²SCAN response to a field in VASP, 4 runs (99 to 102 atoms): 1,254 to 2,352 s each on 16 vCPUs (AMD EPYC, Intel Xeon).", "r²SCAN+rVV10 force constants in VASP, 4 runs (99 to 102 atoms): 977 to 1,441 s each on 16 vCPUs (AMD EPYC).", "r²SCAN+rVV10 elastic constants in VASP, 6 runs (99 to 102 atoms): 1,922 to 2,957 s each on 16 vCPUs (AMD EPYC).", "HSE06 levels in VASP, 4 runs (99 to 102 atoms): 161 to 181 s each on 16 vCPUs (AMD EPYC, Intel Xeon).", "r²SCAN optical spectrum in VASP, 4 runs (99 to 102 atoms): 696 to 1,781 s each on 16 vCPUs (AMD EPYC).", "r²SCAN response to a field in VASP (again, by damped steps, as the Born charges had missed their sum rule), 3 runs (99 to 102 atoms): 2,292 to 2,994 s each on 16 vCPUs (AMD EPYC)."]}